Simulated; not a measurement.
{"formula": "Rb3Pb2SnCl9", "space_group": "P-3m1", "property": "refractive index and optical absorption", "method": {"name": "r²SCAN+rVV10 by independent particles, moved to HSE06's gap, without excitons, local fields, phonons or spin–orbit coupling", "program": "dft", "known_error": "In our tests on 54 crystals with direct gaps over 1.2 eV, it missed the refractive index measured below the gap by 3% on average, while Abbe numbers were about a quarter too high, and absorption near the edge was often only half the measured."}, "notes": ["The onsets share the error of HSE06's gap. In our tests on 56 compounds of Tl, Pb or Bi, HSE06 without spin–orbit coupling missed the measured gap by 0.5 eV on average, and was usually too wide.", "If this is a halide perovskite, its gap with the coupling is far too narrow: in our tests by 0.5 eV with germanium, and in static cubic cells by 1.1 to 2.1 with tin and 1.5 with lead.", "The remaining notes are on the crystal's structure and ground state.", "Without spin–orbit coupling, the gap in r²SCAN+rVV10 of a compound of Pb, Bi or Po can be far wider than the real one, as it is in PbTe and Bi₂Te₃.", "With spin–orbit coupling a gap in r²SCAN+rVV10 is usually too narrow, so it needn't be nearer the real one than the gap without."], "caution": "Some of these results are doubtful; see the notes after them.", "structure": {"cell": {"a": 7.867, "c": 9.748}, "sites": [["Rb", "1a", 0, 0, 0], ["Rb", "2d", "1/3", "2/3", 0.2848], ["Pb", "2d", "1/3", "2/3", 0.8252], ["Sn", "1b", 0, 0, 0.5], ["Cl", "3e", 0.5, 0, 0], ["Cl", "6i", 0.1595, 0.8405, 0.6743]], "relaxed_in": "r²SCAN+rVV10", "starting_structure": "a calculated one from the Alexandria database"}, "values": {"refractive_index_at_long_wavelengths": 1.97, "electronic_permittivity": 3.88, "refractive_index_at_589_nm": 2.23, "refractive_index_at_589_nm_by_polarisation": {"across c": 2.24, "along c": 2.2}, "birefringence_at_long_wavelengths": 0.002, "birefringence_at_589_nm": 0.034, "abbe_number": null, "onset_of_direct_absorption_at_1_per_μm_eV": 2.16, "onset_above_band_gap_eV": 0.03, "onset_of_direct_absorption_at_10_per_μm_eV": 2.97, "direct_absorption_at_589_nm_per_μm": 0, "efficiency_of_an_ideal_solar_cell_0.5_μm_thick_by_direct_absorption_percent": 19.0}, "ground_state": {"method": "r²SCAN+rVV10", "program": "dft", "energy_above_hull_meV_per_atom": 87, "magnetic_order": "none"}, "notes_on_the_results": {"notes": ["Every transition is moved up by 0.35 eV, which makes the least direct gap 2.12 eV, as in HSE06. That is also its band gap.", "The transition across r²SCAN+rVV10's least direct gap, at A, is allowed: its Kane energy 2|p|²/m is 6.45 eV, as a mean over polarisations (9.7 across c and 0.00 along c). That is summed over the 2 transitions within about 0.03 eV of the lowest. Another strong transition lies only 0.04 eV higher, and isn't counted.", "The polarisations' onsets lie close together: their spread, from where one reaches 1 per μm to where all do, is 0.04 eV.", "Up to 9 eV, the mean ε₂, smoothed by 0.1 eV, has peaks of 3.4 at 3.7 eV, 2.7 at 5.1 eV and 3.2 at 6.2 eV.", "The mean index rises by 0.1398 from 656 to 486 nm, for an Abbe number of 8.8, which doesn't count, since the crystal absorbs at or near those wavelengths.", "Sunlight (AM1.5G) offers 12.0 mA/cm² above the band gap of 2.12 eV, of which a film 500 nm thick on a mirror, with no reflection at its front, absorbs 11.3. With only the radiative loss of a perfect absorber with that gap, a film's efficiency would be 19.0%.", "Spin–orbit coupling, which is left out, narrows the least direct gap by 1.01 eV, and may move the onsets by as much. The absorption at 589 nm could then be much stronger. A solar cell's efficiency could be far from this one.", "The remaining notes are on the crystal's structure and ground state.", "The crystal's relaxation moved far from the starting structure."]}, "run_times": {"this_property": ["HSE06 single point (15 atoms, 18 k-points): 8 s on 16 vCPUs (AMD EPYC).", "r²SCAN+rVV10 single point with independent-particle optics (15 atoms, 36 k-points, 155 bands, k·p interpolation between the k-points): 26 s on 4 vCPUs (AMD EPYC).", "r²SCAN+rVV10 single point with independent-particle optics (15 atoms, 36 k-points, 1 k-point for the optics, 31 empty bands): 22 s on 4 vCPUs (AMD EPYC).", "Together these used 5.3 vCPU-minutes."]}}